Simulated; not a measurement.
{"formula": "MnVO3", "space_group": "P-1", "property": "electronic permittivity and Born charges", "method": {"name": "HSE06 perturbation theory, with the ions held, on the structure from r²SCAN+U (U = 1.7 eV on Mn and 1 eV on V), in its magnetic order", "program": "dft", "known_error": "In our tests of HSE06 on 15 magnetic insulators, beside four in which it gave no value or didn't finish, the electronic permittivity was typically 6% from the measured one, and no crystal's mean error was much over 10%, except in two compounds of Eu, whose values were 20 and 51% too high."}, "notes": ["The indices and the reflectance, at normal incidence, hold well below the gap and above the vibrations, and the polarisability is by Clausius and Mossotti's relation. A single permittivity is a mean over directions, and the single index and the reflectance follow from the mean electronic permittivity. The principal indices are listed lowest first, and the birefringence is their spread.", "Tensors have x along a and y in the plane of a and b, and a Born tensor is that of the atom at its site's listed position, with a row for each direction of the field. An element's sites are numbered in the structure's order.", "The structure's stability wasn't tested in HSE06.", "The remaining notes are on the crystal's structure and ground state.", "In our tests on oxides, the gap in r²SCAN with a U missed measured ones by 0.5 eV on average, and was about as often too wide as too narrow.", "r²SCAN+U can choose the wrong magnetic order, or give one to a crystal that really has none.", "With a U, an order of the d orbitals can distort a crystal far more than it really does."], "caution": "Some of these results are doubtful; see the notes after them.", "values": {"electronic_permittivity": 5.8, "refractive_index": 2.41, "principal_refractive_indices": [2.235, 2.376, 2.602], "birefringence": 0.368, "reflectance_below_the_gap": 0.171, "electronic_polarisability_Å3_per_formula_unit": 7.79, "electronic_permittivity_tensor": [[6.5, -0.01, 0.64], [-0.01, 5.65, -0.04], [0.64, -0.04, 5.27]], "born_charges_e": [{"site": "Mn", "mean": 2.61, "tensor": [[2.57, -0.2, 0.08], [-0.04, 2.38, 0], [-0.08, -0.03, 2.87]]}, {"site": "V", "mean": 4.83, "tensor": [[6.02, -0.11, 0.59], [-0.04, 5.04, -0.13], [0.81, -0.21, 3.44]]}, {"site": "O1", "mean": -2.42, "tensor": [[-3.42, 0.66, -0.89], [0.71, -1.93, -0.07], [-0.85, -0.14, -1.92]]}, {"site": "O2", "mean": -2.43, "tensor": [[-2.04, 0.38, 0.65], [0.19, -3.17, -0.31], [0.61, -0.13, -2.06]]}, {"site": "O3", "mean": -2.59, "tensor": [[-3.13, -0.73, -0.42], [-0.81, -2.32, 0.5], [-0.48, 0.51, -2.32]]}]}, "structure": {"cell": {"a": 5.012, "b": 5.099, "c": 5.515, "alpha": 62.56, "beta": 64.61, "gamma": 61.57}, "sites": [["Mn", "2i", 0.1449, 0.1371, 0.08], ["V", "2i", 0.354, 0.3365, 0.4521], ["O", "2i", 0.0751, 0.4464, 0.2714], ["O", "2i", 0.2805, 0.9343, 0.7293], ["O", "2i", 0.4713, 0.7141, 0.2645]], "relaxed_in": "r²SCAN+U (U = 1.7 eV on Mn and 1 eV on V)", "starting_structure": "a calculated one from the Open Quantum Materials Database"}, "ground_state": {"method": "r²SCAN+U", "program": "dft", "energy_above_hull_meV_per_atom": 13, "magnetic_order": "antiferromagnetic"}, "notes_on_the_results": {"notes": ["Where the gap without exact exchange is narrow or closed, as it is here, HSE06's electronic permittivity can be far off.", "The remaining notes are on the crystal's structure and ground state.", "The crystal's relaxation began in space group R-3 with 10 atoms in the primitive cell, and didn't keep that symmetry.", "The pattern of the opposed spins is in doubt, since the order that was lowest in rougher runs seems to lack a change of structure by which the ground state gained.", "Against the structure on which the magnetic orders were first compared, the lowest one's relaxation strains the crystal by up to 2.9% and shifts atoms by up to 0.08 Å."]}, "run_times": {"this_property": ["HSE06 single point (20 atoms, 48 k-points, spin-polarised): 11 min on 16 vCPUs (Intel Xeon).", "HSE06 DFPT permittivity and Born charges with their ground state (20 atoms, 48 k-points, further k-points of its own for the field's response, spin-polarised): 14 min on 32 vCPUs (Intel Xeon).", "Together these used 10 vCPU-hours."]}}